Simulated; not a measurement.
{"formula": "YZnInTe3", "space_group": "P2_1/m", "property": "effective masses", "method": {"name": "r²SCAN+rVV10 without spin–orbit coupling or phonons, as the bare bands' conductivity masses, averaged over each edge's carriers at 300 K", "program": "The DFT code and BoltzTraP2 26.3.1", "known_error": "In our tests against HSE06 with spin–orbit coupling, r²SCAN's mean masses were 8% off for the electrons of 12 semiconductors and 13% off for the holes of nine, which were mostly too light."}, "notes": ["A carrier's mass is the harmonic mean over directions.", "The distance to the next band is the least at one k-point, among the states within 0.1 eV of the edge.", "Spin–orbit coupling on its heavy atoms can change the masses markedly.", "Coordinates of k are in the reciprocal axes of the conventional cell.", "The remaining notes are on the crystal's structure and ground state.", "Without spin–orbit coupling, a narrow gap in r²SCAN+rVV10 of a compound of Sb, Te, Hg or Tl can be too wide as well as too narrow."], "caution": "The crystal's structure or ground state is in some doubt; see the notes after the results.", "values": {"electron_mass_mₑ": 0.26, "electron_masses_by_direction_mₑ": {"along b": 0.17, "at 3° from c": 0.19, "at 3° from the normal to the bc plane": 4.4}, "electron_density_of_states_mass_mₑ": 0.48, "effective_density_of_conduction_states_at_300_K_per_cm3": 8.3e+18, "conduction_bottom_at": "zone-boundary point k = (0, 0, 0.5)", "distance_to_the_next_conduction_band_eV": 0.33, "hole_mass_mₑ": 0.41, "hole_masses_by_direction_mₑ": {"at 3° from a": 0.24, "along b": 0.37, "at 3° from the normal to the ab plane": 3.1}, "hole_density_of_states_mass_mₑ": 0.85, "effective_density_of_valence_states_at_300_K_per_cm3": 2e+19, "valence_top_at": "near k = (0.46, 0, −0.32)", "distance_to_the_next_valence_band_eV": 0.18}, "structure": {"cell": {"a": 9.376, "b": 4.321, "c": 9.929, "beta": 105.98}, "sites": [["Y", "2e", 0.1727, 0.25, 0.1444], ["Zn", "2e", 0.5843, 0.25, 0.6032], ["In", "2e", 0.7036, 0.25, 0.2189], ["Te", "2e", 0.0484, 0.25, 0.8252], ["Te", "2e", 0.2871, 0.25, 0.476], ["Te", "2e", 0.6003, 0.25, 0.8731]], "relaxed_in": "r²SCAN+rVV10", "starting_structure": "a calculated one from the Open Quantum Materials Database"}, "ground_state": {"method": "r²SCAN+rVV10", "program": "dft", "energy_above_hull_meV_per_atom": 59, "magnetic_order": "none"}, "notes_on_the_results": {"notes": ["The remaining notes are on the crystal's structure and ground state.", "The crystal's relaxation moved far from the starting structure."]}, "run_times": {"this_property": ["r²SCAN+rVV10 single point with band energies, 6 runs (12 atoms, 60 k-points): from 6 s (bands at 46 k-points) to 21 s (bands at 255 k-points) on 16 vCPUs (AMD EPYC), summing to 94 s.", "r²SCAN+rVV10 single point with band energies (12 atoms, 60 k-points, bands at 1 k-point): 19 s on 4 vCPUs (Intel Xeon).", "BoltzTraP2, band interpolation and Boltzmann transport (12 atoms, 4 bands, 744 irreducible k-points): 23 s on 4 vCPUs (AMD EPYC).", "Together these used 28 vCPU-minutes."]}}